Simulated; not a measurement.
{"material": "amorphous Si₅₃Zn₃₆Zr₁₁ oxide", "family": "silicate glasses and oxynitrides", "design": {"base": "Si", "second": "Zn", "second_percent": 36, "third": "Zr", "third_percent": 11, "fourth": null, "fourth_percent": 0, "nitrogen": 0}, "nominal_atomic_percent": {"O": 62.12, "Si": 20.08, "Zn": 13.64, "Zr": 4.17}, "method": "One cell of this glass, which learned potentials quenched from the melt and DFT then relaxed. One cell's values scatter about the glass's. Springs kept the hot anions from pairing. So fast a quench leaves more disorder than a real glass has, and the composition may really crystallise or unmix. VASP then calculated the cells in r²SCAN+rVV10 at one k-point, without spin. A cell counts as relaxed if no force is over 0.15 eV/Å. A learned potential proposes how the ions follow a strain or a field, and directions in which it slides are pinned. That can leave one cell's modulus a fifth too high. The moduli are Voigt's averages, an upper bound. Neighbours are counted within 1.32 times the cation's usual distance to its three nearest anions, and their means are over the cations. The mean bond length averages each kind of bond's median. The formation energy is from the elements' crystals and molecules, whose runs had their own cutoff and k-meshes, with no correction. The electrons' responses are plain r²SCAN's. The spectrum is of independent electrons on a finer mesh, with the empty bands raised by HSE06's shift. Tauc's line is fitted where α is 30,000 to 200,000 per cm, and no gap is given where it ends well below the cells' lowest transitions. The index is at 633 nm, from ε∞ in a finite field, with that spectrum's dispersion.", "check_against_measurements": {"summary": "Against measurements on dense films and bulk glasses of oxides and oxynitrides, this method's mean error, and its root-mean-square error in a change, were: density 1% low and 5% (45 cases); Young's modulus 18% low and 21% (29 cases); index 1% high and 3% (34 cases); dielectric constant κ 3% low and 37% (76 cases); Tauc gap 13% low and 23% (31 cases, and 1 with no value). Over amorphous materials of all sorts, they were 1% high and 2% for 50 bond lengths, and 1% high and 13% for 53 coordination numbers. No formation energy or thermal conductivity was compared.", "properties": {"density": {"bar": "met", "least_change_taken_as_resolved": "12%"}, "Young's modulus": {"bar": "missed, with an error in a change of 21% (23% among films), against a bar of 11% and 64% for predicting no change", "least_change_taken_as_resolved": "26%"}, "refractive index": {"bar": "missed, with an error in a change of 4.1% among films, against a bar of 3.5% and 19% for predicting no change", "least_change_taken_as_resolved": "7%"}, "dielectric constant κ": {"bar": "missed, with an error in a change of 37% (45% among films), against a bar of 15% and 90% for predicting no change", "least_change_taken_as_resolved": "57%"}, "Tauc gap": {"bar": "missed, with an error in a change of 23%, against a bar of 9% and 39% for predicting no change", "least_change_taken_as_resolved": "26%"}, "mean bond length": {"bar": "missed, with an error in a change of 2.7% among films, against a bar of 2% and 22% for predicting no change", "least_change_taken_as_resolved": "4%"}, "mean coordination number": {"bar": "missed, with an error in a change of 13% (15% among films), against a bar of 10% and 69% for predicting no change", "least_change_taken_as_resolved": "17%"}}}, "atoms_in_the_cell": {"O": 62, "Si": 20, "Zn": 14, "Zr": 4}, "density_g_per_cm3": 3.609, "youngs_modulus_gpa": 88.979, "mean_coordination": 4.289, "mean_bond_length_angstrom": 1.822, "formation_energy_ev_per_atom": -2.636, "static_dielectric_constant": 8.136, "refractive_index": 1.7, "tauc_gap_ev": 5.107, "bulk_modulus_gpa": 65.298, "shear_modulus_gpa": 34.951, "electronic_dielectric_constant": 2.832, "hse06_gap_between_levels_at_gamma_ev": 4.51, "failures": [], "structure_from_the_learned_potential": {"cubic_cell_side_angstrom": 10.952, "positions_angstrom": {"O": [[7.428, 5.291, 6.887], [8.122, 10.618, 6.309], [1.489, 6.825, 1.182], [7.691, 6.221, 1.664], [8.951, 9.539, 8.564], [10.36, 10.569, 4.628], [3.267, 4.766, 8.252], [8.649, 0.344, 2.119], [8.685, 6.336, 4.802], [6.259, 10.376, 4.562], [3.963, 9.306, 5.288], [8.741, 1.914, 10.902], [4.158, 0.157, 3.188], [8.404, 8.855, 4.292], [7.214, 6.247, 9.416], [3.115, 2.588, 2.882], [4.052, 7.709, 2.579], [1.712, 8.904, 3.224], [7.289, 4.182, 4.559], [2.09, 8.144, 7.251], [10.173, 5.567, 0.878], [0.342, 1.264, 1.994], [5.033, 1.625, 1.274], [1.796, 10.226, 0.838], [1.329, 4.888, 10.27], [2.954, 6.85, 4.918], [4.643, 6.418, 10.928], [2.893, 3.795, 5.918], [9.855, 7.419, 2.7], [5.512, 0.086, 7.728], [8.236, 3.811, 9.021], [6.157, 4.069, 1.154], [6.293, 2.302, 10.036], [5.499, 6.192, 4.237], [10.765, 7.873, 5.265], [10.36, 0.524, 7.261], [1.137, 1.492, 10.442], [7.524, 10.476, 10.811], [4.28, 2.367, 7.807], [3.507, 5.149, 2.973], [4.292, 0.915, 5.597], [1.085, 10.045, 8.952], [2.84, 8.293, 9.927], [8.285, 1.892, 4.315], [0.398, 7.611, 9.031], [9.669, 4.109, 5.896], [1.513, 4.142, 1.562], [1.586, 10.568, 6.061], [0.282, 1.865, 5.156], [3.934, 3.39, 10.725], [10.217, 10.694, 0.126], [5.667, 2.382, 3.671], [0.954, 5.551, 6.942], [6.763, 8.383, 6.268], [4.639, 7.113, 7.448], [5.923, 8.926, 9.246], [1.591, 2.654, 7.749], [8.121, 1.181, 8.48], [6.419, 2.247, 6.224], [9.548, 5.963, 8.19], [1.153, 4.262, 3.997], [9.08, 7.898, 0.125]], "Si": [[9.485, 7.661, 4.253], [5.375, 2.908, 0.34], [4.652, 10.593, 4.65], [8.098, 5.339, 8.439], [3.067, 3.375, 7.458], [0.714, 0.428, 0.664], [0.827, 5.441, 0.786], [0.222, 0.376, 5.808], [3.989, 6.542, 3.695], [7.886, 2.352, 9.598], [7.4, 9.529, 5.349], [8.871, 10.889, 7.697], [6.903, 2.55, 4.703], [9.171, 6.819, 1.336], [8.384, 4.949, 5.555], [5.162, 1.403, 6.861], [8.698, 0.355, 0.532], [1.733, 8.582, 8.785], [2.363, 4.026, 2.986], [4.474, 1.701, 2.792]], "Zn": [[4.6, 7.559, 9.409], [3.595, 5.194, 10.039], [2.074, 3.005, 10.924], [1.183, 0.923, 8.533], [5.226, 9.047, 7.31], [5.927, 6.622, 6.108], [10.305, 9.054, 9.919], [6.563, 5.176, 2.901], [6.204, 10.821, 9.514], [6.419, 5.812, 0.197], [7.646, 8.34, 9.788], [10.7, 7.168, 7.05], [0.386, 5.525, 8.81], [2.936, 6.253, 6.876]], "Zr": [[1.956, 8.745, 5.143], [0.777, 3.79, 5.862], [2.539, 8.458, 1.482], [9.894, 1.107, 3.442]]}}, "structure_relaxed_by_dft": {"cubic_cell_side_angstrom": 10.924, "positions_angstrom": {"O": [[7.394, 5.279, 6.872], [8.107, 10.601, 6.281], [1.49, 6.808, 1.187], [7.662, 6.215, 1.671], [8.949, 9.499, 8.524], [10.363, 10.527, 4.606], [3.253, 4.774, 8.244], [8.619, 0.319, 2.125], [8.68, 6.315, 4.802], [6.242, 10.358, 4.546], [3.968, 9.27, 5.303], [8.72, 1.906, 10.886], [4.128, 0.14, 3.182], [8.382, 8.832, 4.269], [7.171, 6.251, 9.399], [3.092, 2.573, 2.895], [4.075, 7.699, 2.579], [1.73, 8.868, 3.193], [7.279, 4.167, 4.541], [2.092, 8.129, 7.222], [10.136, 5.54, 0.876], [0.354, 1.273, 1.984], [4.998, 1.604, 1.266], [1.82, 10.208, 0.83], [1.332, 4.874, 10.248], [2.939, 6.837, 4.9], [4.599, 6.424, 0.019], [2.899, 3.8, 5.896], [9.846, 7.391, 2.691], [5.495, 0.093, 7.705], [8.2, 3.809, 9.009], [6.143, 4.046, 1.146], [6.273, 2.265, 10.008], [5.492, 6.164, 4.236], [10.746, 7.864, 5.253], [10.353, 0.52, 7.231], [1.135, 1.488, 10.399], [7.516, 10.437, 10.763], [4.268, 2.374, 7.796], [3.505, 5.135, 2.96], [4.273, 0.923, 5.577], [1.088, 10.021, 8.923], [2.836, 8.266, 9.908], [8.267, 1.87, 4.312], [0.405, 7.582, 9.013], [9.63, 4.069, 5.909], [1.506, 4.126, 1.567], [1.622, 10.558, 6.041], [0.299, 1.864, 5.131], [3.92, 3.379, 10.683], [10.199, 10.661, 0.131], [5.65, 2.37, 3.654], [0.943, 5.546, 6.921], [6.752, 8.363, 6.262], [4.627, 7.092, 7.43], [5.883, 8.919, 9.228], [1.58, 2.661, 7.722], [8.123, 1.183, 8.452], [6.401, 2.254, 6.212], [9.512, 5.953, 8.171], [1.137, 4.282, 3.995], [9.055, 7.883, 0.127]], "Si": [[9.468, 7.642, 4.24], [5.353, 2.886, 0.333], [4.634, 10.56, 4.643], [8.057, 5.336, 8.426], [3.061, 3.386, 7.443], [0.724, 0.427, 0.656], [0.821, 5.425, 0.791], [0.247, 0.377, 5.782], [3.988, 6.526, 3.687], [7.87, 2.341, 9.575], [7.381, 9.507, 5.332], [8.861, 10.862, 7.668], [6.884, 2.54, 4.687], [9.143, 6.8, 1.333], [8.36, 4.929, 5.549], [5.143, 1.411, 6.843], [8.68, 0.343, 0.536], [1.735, 8.556, 8.757], [2.353, 4.018, 2.992], [4.449, 1.685, 2.789]], "Zn": [[4.603, 7.518, 9.379], [3.547, 5.202, 10.046], [2.069, 2.991, 10.901], [1.181, 0.922, 8.493], [5.18, 9.033, 7.274], [5.918, 6.6, 6.1], [10.286, 9.02, 9.905], [6.54, 5.143, 2.888], [6.156, 10.812, 9.502], [6.383, 5.813, 0.211], [7.622, 8.361, 9.761], [10.647, 7.167, 7.04], [0.384, 5.505, 8.786], [2.928, 6.24, 6.853]], "Zr": [[1.942, 8.721, 5.115], [0.766, 3.784, 5.855], [2.579, 8.43, 1.443], [9.872, 1.099, 3.427]]}}, "run_times": ["melt and quench on the learned potential PET-MAD-S 1.6 (with VASP's single points, to correct its pressure), 6 runs (98 to 101 atoms): 6,287 to 7,680 s each on 4 vCPUs (AMD EPYC).", "r²SCAN+rVV10 relaxation in VASP, 6 runs (98 to 101 atoms): 493 to 2,984 s each on 16 vCPUs (AMD EPYC, Intel Xeon).", "r²SCAN response to a field in VASP, 4 runs (98 to 100 atoms): 1,635 to 2,192 s each on 16 vCPUs (AMD EPYC).", "r²SCAN+rVV10 force constants in VASP, 4 runs (98 to 100 atoms): 1,122 to 2,279 s each on 16 vCPUs (AMD EPYC, Intel Xeon).", "r²SCAN+rVV10 elastic constants in VASP, 6 runs (98 to 101 atoms): 1,649 to 3,180 s each on 16 vCPUs (AMD EPYC, Intel Xeon).", "HSE06 levels in VASP, 4 runs (98 to 100 atoms): 126 to 247 s each on 16 vCPUs (AMD EPYC, Intel Xeon).", "r²SCAN optical spectrum in VASP, 4 runs (98 to 100 atoms): 608 to 744 s each on 16 vCPUs (AMD EPYC)."]}